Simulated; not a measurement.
{"formula": "CsTl2ZnF5", "space_group": "I4/mcm", "property": "effective masses", "method": {"name": "r²SCAN without spin–orbit coupling or phonons, as the bare bands' conductivity masses, averaged over each edge's carriers at 300 K", "program": "The DFT code and BoltzTraP2 26.3.1", "known_error": "In our tests against HSE06 with spin–orbit coupling, r²SCAN's mean masses were 8% off for the electrons of 12 semiconductors and 13% off for the holes of nine, which were mostly too light."}, "notes": ["A carrier's mass is the harmonic mean over directions.", "The distance to the next band is the least at one k-point, among the states within 0.1 eV of the edge.", "Spin–orbit coupling on its heavy atoms can change the masses markedly.", "Values are capped at 50 mₑ. A heavier mass is only rough, and the interpolation's noise can make it far too light.", "Coordinates of k are in the reciprocal axes of the conventional cell.", "The remaining notes are on the crystal's structure and ground state.", "Without spin–orbit coupling, the gap in r²SCAN of a halide of Tl or Pb is typically about 10% too narrow."], "structure": {"cell": {"a": 7.532, "c": 12.436}, "sites": [["Cs", "4a", 0, 0, 0.25], ["Tl", "8h", 0.1869, 0.6869, 0], ["Zn", "4b", 0, 0.5, 0.25], ["F", "4c", 0, 0, 0], ["F", "16l", 0.1412, 0.6412, 0.3434]], "relaxed_in": "r²SCAN", "starting_structure": "a calculated one from the Alexandria database"}, "values": {"electron_mass_mₑ": 0.5, "electron_masses_by_direction_mₑ": {"in the ab plane": 0.62, "along c": 0.36}, "electron_density_of_states_mass_mₑ": 0.51, "effective_density_of_conduction_states_at_300_K_per_cm3": 9.1e+18, "conduction_bottom_at": "zone-boundary point k = (0, 0, 1)", "distance_to_the_next_conduction_band_eV": 0.23, "hole_mass_mₑ": 1.5, "hole_masses_by_direction_mₑ": {"in the ab plane": 1.0, "along c": "over 50"}, "hole_density_of_states_mass_mₑ": 5.0, "effective_density_of_valence_states_at_300_K_per_cm3": 2.8e+20, "valence_top_at": "Γ", "distance_to_the_next_valence_band_eV": 0.0}, "ground_state": {"method": "r²SCAN", "program": "dft", "energy_above_hull_meV_per_atom": 43, "magnetic_order": "none"}, "notes_on_the_results": {"notes": ["Holes, whose edge lies at Γ: 1.00 mₑ in the ab plane and 170 along c, with a harmonic mean of 1.49. Their density-of-states mass, with all bands and valleys, is 5.04 mₑ. Two bands meet at the edge, to within 5 meV."]}, "run_times": {"this_property": ["r²SCAN single point with band energies, 2 runs (18 atoms, 3×3×3 k-mesh): 12 s (bands at 1 k-point) and 19 s (bands at 22 k-points) on 4 vCPUs (Intel Xeon).", "r²SCAN single point with band energies, 5 runs (18 atoms, 3×3×3 k-mesh): from 18 s (bands at 120 k-points) to 44 s (bands at 320 k-points) on 16 vCPUs, summing to 2.6 min.", "BoltzTraP2, band interpolation and Boltzmann transport (18 atoms, 4 bands, 479 irreducible k-points): 8 s on 4 vCPUs (AMD EPYC).", "Together these used 45 vCPU-minutes."]}}